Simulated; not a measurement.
{"formula": "ZnO", "space_group": "P6_3mc", "property": "point defect", "of": {"defect": "H on O's site"}, "method": {"name": "HSE06 supercell at one k-point, with the atoms relaxed from where r²SCAN left them after a search in PBEsol, and corrected for its size, with r²SCAN's changes of energy in a larger supercell of 140 atoms", "program": "VASP 6.6.1, with our DFT code for the band gap and the permittivities, and pydefect 0.10.1 for the correction", "known_error": "This sort of defect wasn't checked systematically, but donors' levels deeper than 0.1 eV were 0.3 eV from measured ones on average, and anion vacancies' 0.5 eV; those tests had no larger supercell and no relaxation in the hybrid. This method failed a later check on impurities of many sorts, though it would have passed without the cases in Ge. It missed 11 of 52 measured levels, and we allowed at most a fifth. With each missed one put at a band edge, it was off by 17% of the gap on average, and a guess of mid-gap by 24%. That leaves out 54 more, which it hadn't settled or hadn't been run for. Of the 33 in hosts other than Ge it missed 2, and was off by 9%, against that guess's 24%."}, "notes": ["Charges from +1 to −1 were calculated, in a supercell of 72 atoms whose images lie 9.7 Å apart. There, at one mean-value k-point, away from Γ, VASP relaxed nine defect structures with PBEsol, and then, with r²SCAN, the best at each charge that the defect held. A relaxation stops, often at its first step in the second functional, once it is predicted to gain under 4 meV more in the first or 8 meV in the second, and that gain is counted. One that runs out of steps may have up to 50 meV left. The size correction (after Kumagai and Oba) uses a static permittivity of 8.8 to 9.7 by axis.", "A DX centre isn't ruled out, since the search has missed that deep state of charge −1 in other such donors. Only the nearest neighbours are listed, so longer bonds may be left out.", "The remaining notes are on the crystal's structure and ground state.", "The gap of an oxide of Zn, Cd, In or tetravalent Sn in r²SCAN is often half the real one."], "caution": "Some of these results are doubtful; see the notes after them.", "values": {"host_band_gap_eV": 2.53, "stable_charges": [1, 0], "further_charges_may_be_stable": true, "transition_levels": [{"charges": "+1/0", "above_valence_band_eV": 2.49, "below_conduction_band_eV": 0.03, "kind": "shallow donor"}]}, "measured": ["Measured on ZnO (wurtzite, P63mc): defect level below the conduction band 35 meV (for H, shallow donor).", "Measured on ZnO (P63mc): defect level below the conduction band 53 meV (for H, shallow donor, bond-centred hydrogen).", "Measured on ZnO (wurtzite, P63mc): defect level below the conduction band 0.05 eV (single crystal, for H, donor, Hall effect vs temperature).", "Measured on ZnO (P63mc): defect level below the conduction band 30 meV (single crystal, for H, shallow donor, temperature-dependent carrier concentration).", "Measured on ZnO (P63mc): defect level below the conduction band 45 meV (single crystal, for H, shallow donor, H on O site, hydrogen-annealed red sample, preliminary, Hall effect).", "Measured on ZnO (P63mc): defect level below the conduction band 25 meV (for H, donor, energy loss spectroscopy)."], "structure": {"cell": {"a": 3.235, "c": 5.212}, "sites": [["Zn", "2b", "1/3", "2/3", 0], ["O", "2b", "1/3", "2/3", 0.3795]], "relaxed_in": "r²SCAN", "starting_structure": "a measured one from the Crystallography Open Database"}, "ground_state": {"method": "r²SCAN", "program": "our DFT code", "energy_above_hull_meV_per_atom": 0, "magnetic_order": "none"}, "notes_on_the_results": {"notes": ["VASP then relaxed the perfect cell and two of the defect's structures in HSE06, on the same lattice. The perfect cell's atoms hardly moved. The valence-band top is the perfect cell's highest level, moved by r²SCAN's step from its k-point to the true top, and the gap of 2.5 eV is HSE06's by our DFT code.", "With r²SCAN, VASP also relaxed the states that are stable or nearly so in a larger supercell, of 140 atoms whose images lie 12.4 Å apart, and corrected them likewise. That changed their energies by +0.02 eV at +1. HSE06 wasn't run in that cell, and its energies at those charges are given the same changes.", "As the Fermi level rises through the gap, the defect's charge goes from +1 to 0. (+1/0) is shallow: no deeper state of its electron was found, and a hydrogen-like model with a calculated band mass of 0.2 free-electron masses binds it by roughly 0.034 eV. No negative state was found to be stable in the gap.", "Counting from the valence-band top, the study from r²SCAN's energies, in the same gap, has (+1/0) shallow, about 0.034 eV from the conduction-band bottom by a hydrogen-like model.", "At a charge of +1, it has 4 Zn at 2.00 to 2.06 Å, where O had 4 Zn at 1.97 Å.", "In HSE06 some of the charge is in a band at a charge of 0, so that state is left out.", "The defect's own relaxation in HSE06 gained 0.01 eV at +1.", "These further numbers aren't settled. A state at a charge of 0 isn't counted, since some of the charge is in a band. If it is counted, then by HSE06's own states, at +1 and 0, (+1/0) lies 0.53 eV inside the conduction band. The energy of so spread an electron depends on the cell. At its one k-point, the perfect crystal's lowest empty level lies 0.88 eV above the conduction-band bottom, and the electron gains up to 0.15 eV by exchange with itself.", "A shallow level's depth isn't the hybrid's own, since the model takes its mass and permittivity from the study in r²SCAN. HSE06 often makes so wide a gap too narrow, by a few tenths of an eV or, in the widest, by over 2 eV, so levels may lie further from one edge or both than is given, and one just inside the true gap may be missed."]}, "run_times": {"this_property": ["Our DFT code, r²SCAN single point (4 atoms, 245 k-points): 4 s on 4 vCPUs (Intel Xeon Platinum 8488C).", "Our DFT code, HSE06 single point with band energies (4 atoms, 405 k-points, bands at 1 k-point): 16 s on 16 vCPUs (AMD EPYC).", "Our DFT code, r²SCAN single point with band energies (4 atoms, 486 k-points, bands at 4 k-points): 6 s on 4 vCPUs (Intel Xeon Platinum 8488C).", "Our DFT code, r²SCAN DFPT Γ-point phonons, permittivity and Born charges with their ground state (4 atoms, 600 k-points, 600-point k-mesh for the density and further k-points of its own for the field's response): 44 s on 4 vCPUs (Intel Xeon).", "pydefect, finite-size charge corrections, 10 runs: 2 s each on 4 vCPUs, summing to 20 s.", "Its runs, timed or not, include those on the perfect crystal, and the semilocal search for the defect's structures."]}}